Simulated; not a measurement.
{"formula": "MnPd6Au3", "space_group": "Pbam", "property": "orbital make-up of the electronic states", "method": {"name": "r²SCAN, with Löwdin's projections of the states", "program": "our DFT code", "known_error": "In our tests on 61 crystals, our DFT code and VASP agreed within 0.05 eV on a centre and 1 point on a share nine times in ten, but another choice of orbitals often changes a share by 10 to 60% of itself, and typically moves a centre by 0.1 eV, or by 0.3 for an early metal's d and 0.7 for a metal's p."}, "notes": ["Our DFT code projects the states on free atoms' orbitals, made orthogonal by Löwdin's method, and our own script averages over energy, so counts and shares are approximate.", "A shell's centre is the mean energy of the middle 80% of its filled states, over all its element's atoms, and its marks are the means around their 10% and 90% points. Its count includes its share of the bonds, so a formally empty shell has one too.", "Energies are from the Fermi level, and states are counted down to −12 eV. A shell may have gaps between its marks, so its centre is a mean and needn't be a level. Weight in a distant band can pull a mark far out, and the centre too.", "Densities of states are of both spins, and are converged to about 5%, except beside narrow peaks and in dips. Those at the Fermi level are averaged over about 0.1 eV, so beside a steep edge they take in its tail.", "The rest of the states lies in shells that aren't named, such as most elements' outer s, or in no orbital, as between the atoms. Most metals' empty p shells aren't projected on, so their neighbours' counts and shares take in part of that weight.", "These states are calculated without spin–orbit coupling, which would split Au 5d.", "The remaining notes are on the crystal's structure and ground state.", "r²SCAN can give a metal moments that are too large, or that the real one lacks, and can choose the wrong order."], "values": {"filled_shells": {"Mn 3d": {"electrons_per_atom": 5.4, "centre_eV": -3.23, "lower_mark_eV": -5.1, "upper_mark_eV": -1.4}, "Pd 4d": {"electrons_per_atom": 9.4, "centre_eV": -2.22, "lower_mark_eV": -4.6, "upper_mark_eV": -0.5}, "Au 5d": {"electrons_per_atom": 9.7, "centre_eV": -4.17, "lower_mark_eV": -5.7, "upper_mark_eV": -1.5}}, "states_at_the_fermi_level_per_eV_per_atom": 0.54, "mean_states_per_eV_per_atom_in_ranges_from_the_fermi_level": {"−1.5 to 0 eV": 1.63, "−0.3 to 0 eV": 1.09, "0 to 0.3 eV": 0.36, "0 to 1.5 eV": 0.36}, "shares_at_the_fermi_level_percent": {"Pd 4d": 73, "Au 5d": 8, "Mn 3d": 1, "the rest": 17}, "states_at_the_fermi_level_per_eV_per_atom_of_its_element": {"Mn 3d": 0.075, "Pd 4d": 0.66, "Au 5d": 0.15}}, "structure": {"cell": {"a": 4.802, "b": 22.787, "c": 2.873}, "sites": [["Mn", "2a", 0, 0, 0], ["Pd", "4g", 0.1571, 0.4024, 0], ["Pd", "4g", 0.1888, 0.6975, 0], ["Pd", "4h", 0.1509, 0.0956, 0.5], ["Au", "2d", 0, 0.5, 0.5], ["Au", "4h", 0.1885, 0.8018, 0.5]], "relaxed_in": "r²SCAN", "starting_structure": "a calculated one from the Alexandria database"}, "ground_state": {"method": "r²SCAN", "program": "our DFT code", "energy_above_hull_meV_per_atom": 46, "magnetic_order": "antiferromagnetic"}, "notes_on_the_results": {"notes": ["Within 1.5 eV of the Fermi level the density of states, per eV and atom and averaged over about 0.1 eV, is highest (1.86) at −0.65 eV. Within 1.5 eV of the Fermi level it is lowest (0.28) at +0.40 eV."]}, "run_times": {"this_property": ["Our DFT code, r²SCAN single point with density of states (40 atoms, 144 k-points, 504-point k-mesh for the density of states, spin-polarised): 19 min on 16 vCPUs (Intel Xeon)."]}}